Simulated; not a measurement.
{"formula": "SrLa2Al2O7", "space_group": "I4/mmm", "property": "point defect", "of": {"defect": "Si on Al's site"}, "method": {"name": "HSE06 supercell at one k-point, with the atoms held where r²SCAN left them after a search in PBEsol, and corrected for its size", "program": "VASP 6.6.1, with our DFT code for the band gap and the permittivities, and pydefect 0.10.1 for the correction"}, "notes": ["Charges from +1 to −1 were calculated, in a supercell of 108 atoms whose images lie 11.3 Å apart. There, at one mean-value k-point, away from Γ, VASP relaxed ten defect structures with PBEsol, and then, with r²SCAN, the best at each charge that the defect held. A relaxation stops, often at its first step in the second functional, once it is predicted to gain under 4 meV more in the first or 8 meV in the second, and that gain is counted. One that runs out of steps may have up to 50 meV left. The size correction (after Kumagai and Oba) uses a static permittivity of 20 to 26 by axis.", "Only the nearest neighbours are listed, so longer bonds may be left out.", "The remaining notes are on the crystal's structure and ground state.", "The gap in r²SCAN is typically 20 to 30% too narrow, by our tests."], "caution": "Some of these results are doubtful; see the notes after them.", "structure": {"cell": {"a": 3.751, "c": 20.582}, "sites": [["Sr", "2a", 0, 0, 0], ["La", "4e", 0, 0, 0.1801], ["Al", "4e", 0, 0, 0.4107], ["O", "2b", 0, 0, 0.5], ["O", "4e", 0, 0, 0.2992], ["O", "8g", 0, 0.5, 0.099]], "relaxed_in": "r²SCAN", "starting_structure": "a calculated one from the Materials Project"}, "values": {"host_band_gap_eV": 4.38, "stable_charges": [1, 0], "further_charges_may_be_stable": true, "transition_levels": [{"charges": "+1/0", "above_valence_band_eV": 4.35, "below_conduction_band_eV": 0.02, "kind": "shallow donor"}]}, "ground_state": {"method": "r²SCAN", "program": "our DFT code", "energy_above_hull_meV_per_atom": 8, "magnetic_order": "none"}, "notes_on_the_results": {"notes": ["VASP then ran HSE06 on two of the defect's structures and on the perfect cell, with the atoms held. Those are the states that were stable in r²SCAN or might become so, and the hybrid hasn't tested any other charge. The valence-band top is the perfect cell's highest level, moved by r²SCAN's step from its k-point to the true top, and the gap of 4.4 eV is HSE06's by our DFT code.", "As the Fermi level rises through the gap, the defect's charge goes from +1 to 0. (+1/0) is shallow: no deeper state of its electron was found, and a hydrogen-like model with a calculated band mass of 0.82 free-electron masses binds it by roughly 0.023 eV. No negative state was found to be stable in the gap.", "Counting from the valence-band top, the study from r²SCAN's energies, in the same gap, has (+1/0) shallow, about 0.023 eV from the conduction-band bottom by a hydrogen-like model.", "At a charge of +1, it has 5 O at 1.73 to 1.79 Å, where Al had 5 O at 1.84 to 1.89 Å.", "In HSE06 some of the charge is in a band at a charge of 0, so that state is left out.", "Much of the conduction-band bottom lies on La, whose 4f levels r²SCAN misplaces, so the defect's levels are less sure than usual. At a charge of −1 the extra electrons spread widely from each of the search's usual starting structures that settled in PBEsol, whose conduction band lies too low. So four distorted starting structures were relaxed again at a k-point where that band lies 0.47 eV higher. None gave a settled structure with those electrons localised in the gap. A DX centre isn't ruled out.", "These further numbers aren't settled. A state at a charge of 0 isn't counted, since some of the charge is in a band. If it is counted, then by HSE06's own states, at +1 and 0, (+1/0) lies 0.06 eV inside the conduction band. The energy of so spread an electron depends on the cell. At its one k-point, the perfect crystal's lowest empty level lies 0.28 eV above the conduction-band bottom, and the electron gains up to 0.10 eV by exchange with itself.", "A shallow level's depth isn't the hybrid's own, since the model takes its mass and permittivity from the study in r²SCAN. HSE06 often makes so wide a gap too narrow, by a few tenths of an eV or, in the widest, by over 2 eV, so levels may lie further from one edge or both than is given, and one just inside the true gap may be missed."], "on_the_method": {"known_error": "Twenty donors' levels were 0.13 eV from measured ones on average, but the eight deeper than 0.1 eV were 0.3 off and the worst 1.2."}}, "run_times": {"this_property": ["Our DFT code, r²SCAN single point (12 atoms, 72 k-points): 7 s on 4 vCPUs (Intel Xeon Platinum 8488C).", "Our DFT code, HSE06 single point with band energies (12 atoms, 49 k-points, bands at 4 k-points): 49 s on 16 vCPUs (AMD EPYC).", "Our DFT code, r²SCAN single point with band energies (12 atoms, 144 k-points, bands at 4 k-points): 8 s on 4 vCPUs (Intel Xeon).", "Our DFT code, r²SCAN DFPT Γ-point phonons, permittivity and Born charges with their ground state (12 atoms, 72 k-points, further k-points of its own for the field's response): 82 s on 4 vCPUs (Intel Xeon Platinum 8124M).", "pydefect, finite-size charge corrections, 10 runs: 2 to 3 s each on 4 vCPUs, summing to 26 s.", "Its runs, timed or not, include those on the perfect crystal, and the semilocal search for the defect's structures."]}}